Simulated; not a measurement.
{"formula": "C10H16Br2N2O2S", "space_group": "P-1", "property": "Bader charges", "method": {"name": "r²SCAN+rVV10, with Bader's analysis of the density", "program": "our DFT code", "known_error": "In our tests on over 100 crystals, our DFT code's and VASP's mean charges of an element differed by 0.01 e in the median, and by about 0.3 e at most, in perchlorates, where our DFT code's match a calculation with all the electrons."}, "notes": ["Sites are numbered by element in the order of the structure's list, and are given only where an element's atoms differ by 0.05 e or more.", "A Bader charge is not an oxidation state: in a salt it's usually smaller, and in an alloy it also counts how the atoms share the space.", "Our own script averages the atoms' charges, and gives any maximum of the density on a bond between two like atoms of a non-metal or metalloid to those atoms.", "The remaining notes are on the crystal's structure and ground state.", "In a crystal of molecules, the gap in r²SCAN+rVV10 was typically 35 to 45% narrower than by G₀W₀ in our tests."], "structure": {"cell": {"a": 7.161, "b": 9.379, "c": 10.036, "alpha": 87.11, "beta": 75.67, "gamma": 82.54}, "sites": [["C", "2i", 0.0547, 0.1927, 0.1703], ["C", "2i", 0.1285, 0.8354, 0.5924], ["C", "2i", 0.147, 0.3, 0.2306], ["C", "2i", 0.1782, 0.6753, 0.5569], ["C", "2i", 0.1791, 0.5079, 0.8091], ["C", "2i", 0.2149, 0.8229, 0.114], ["C", "2i", 0.2174, 0.9444, 0.791], ["C", "2i", 0.2611, 0.692, 0.0258], ["C", "2i", 0.3623, 0.5755, 0.8086], ["C", "2i", 0.3877, 0.8413, 0.819], ["H", "2i", 0.002, 0.8777, 0.5535], ["H", "2i", 0.0762, 0.8155, 0.1873], ["H", "2i", 0.0724, 0.5225, 0.9068], ["H", "2i", 0.1335, 0.9982, 0.8841], ["H", "2i", 0.1415, 0.6571, 0.4604], ["H", "2i", 0.2165, 0.2563, 0.3122], ["H", "2i", 0.2158, 0.9262, 0.0606], ["H", "2i", 0.2464, 0.3538, 0.1503], ["H", "2i", 0.2175, 0.3929, 0.7914], ["H", "2i", 0.2506, 0.8913, 0.5384], ["H", "2i", 0.2714, 0.0266, 0.7154], ["H", "2i", 0.3313, 0.6363, 0.5462], ["H", "2i", 0.447, 0.5976, 0.7052], ["H", "2i", 0.4517, 0.4933, 0.8543], ["H", "2i", 0.4658, 0.8952, 0.8785], ["H", "2i", 0.4885, 0.812, 0.7209], ["O", "2i", 0.1031, 0.1682, 0.0462], ["O", "2i", 0.2306, 0.5732, 0.0799], ["N", "2i", 0.0889, 0.866, 0.7386], ["N", "2i", 0.331, 0.7067, 0.8885], ["S", "2i", 0.0364, 0.5613, 0.682], ["Br", "2i", 0.3057, 0.2625, 0.5386], ["Br", "2i", 0.4062, 0.8146, 0.2262]], "relaxed_in": "r²SCAN+rVV10", "starting_structure": "a measured one from the Crystallography Open Database"}, "values": {"mean_charges_e": {"C": 0.39, "H": 0.1, "O": -1.24, "N": -1.27, "S": 0.38, "Br": -0.43}, "charges_of_unlike_sites_e": {"C1": 1.52, "C2": 0.35, "C3": -0.19, "C4": -0.14, "C5": -0.12, "C6": -0.06, "C7": 0.33, "C8": 1.52, "C9": 0.35, "C10": 0.33, "H1": 0.06, "H2": 0.11, "H3": 0.11, "H4": 0.09, "H5": 0.11, "H6": 0.14, "H7": 0.11, "H8": 0.15, "H9": 0.12, "H10": 0.09, "H11": 0.08, "H12": 0.11, "H13": 0.07, "H14": 0.1, "H15": 0.05, "H16": 0.07, "Br1": -0.74, "Br2": -0.12}, "mean_basin_volumes_Å3": {"C": 7.7, "H": 5.7, "O": 17.4, "N": 10.7, "S": 18.0, "Br": 39.6}}, "ground_state": {"method": "r²SCAN+rVV10", "program": "our DFT code", "energy_above_hull_meV_per_atom": 224, "magnetic_order": "none"}, "run_times": {"this_property": ["Our DFT code, r²SCAN+rVV10 single point with Bader charges (66 atoms, 60 k-points): 74 s on 16 vCPUs (Intel Xeon)."]}}